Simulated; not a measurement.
{"formula": "Fe5Al2SiB2", "space_group": "Pm", "property": "electric field gradients and quadrupole couplings", "method": {"name": "r²SCAN", "program": "dft", "known_error": "In our tests on 74 crystals, none a known magnet or with a U, 83 quadrupole couplings lay typically 10% from the measured ones, but small ones can be far off, and in four salts with nearly degenerate d orbitals Fe's Mössbauer splittings were mostly 1.6 to 3 times too large."}, "notes": ["The gradients are for atoms at rest. Vzz is the tensor's principal value of largest size. A coupling is the size of eQVzz/h, for the isotope's tabulated quadrupole moment Q (Stone, IAEA, INDC(NDS)-0833, 2021). A site's number counts its element's sites in the structure's order.", "The gradients are those of the magnetic state, whose order, uneven filling of the orbitals or slight distortion can give a site a gradient or an asymmetry that the structure's symmetry forbids. Where it makes a site's atoms differ, the largest is given. An NQR line leaves out the hyperfine field of that order, which would split it.", "The remaining notes are on the crystal's structure and ground state.", "r²SCAN puts the magnetic metals Cr, Fe and Co too low in energy beside many of their compounds, so one that has been made can seem unstable, most of all where that element is among its competing phases.", "r²SCAN can give a metal moments that are too large, or that the real one lacks, and can choose the wrong order."], "caution": "Some of these results are doubtful; see the notes after them.", "structure": {"cell": {"a": 8.523, "b": 2.761, "c": 8.6, "beta": 90.19}, "sites": [["Fe", "1a", 0, 0, 0], ["Fe", "1a", 0.0465, 0, 0.2964], ["Fe", "1a", 0.1412, 0, 0.586], ["Fe", "1a", 0.2632, 0, 0.8593], ["Fe", "1a", 0.342, 0, 0.3558], ["Fe", "1a", 0.4989, 0, 0.0787], ["Fe", "1a", 0.5494, 0, 0.785], ["Fe", "1a", 0.6395, 0, 0.4933], ["Fe", "1a", 0.7633, 0, 0.2115], ["Fe", "1a", 0.8437, 0, 0.7185], ["Al", "1b", 0.235, 0.5, 0.1377], ["Al", "1b", 0.4058, 0.5, 0.5914], ["Al", "1b", 0.7387, 0.5, 0.9377], ["Al", "1b", 0.8885, 0.5, 0.4785], ["Si", "1b", 0.0449, 0.5, 0.7819], ["Si", "1b", 0.5485, 0.5, 0.2988], ["B", "1b", 0.1799, 0.5, 0.4147], ["B", "1b", 0.4357, 0.5, 0.915], ["B", "1b", 0.6777, 0.5, 0.6617], ["B", "1b", 0.9358, 0.5, 0.1617]], "relaxed_in": "r²SCAN", "starting_structure": "a calculated one from the Alexandria database"}, "values": {"sites": {"Fe1": {"Vzz_1e21_V_per_m2": -6.62, "asymmetry": 0.59}, "Fe2": {"Vzz_1e21_V_per_m2": -1.92, "asymmetry": 0.32}, "Fe3": {"Vzz_1e21_V_per_m2": -6.34, "asymmetry": 0.59}, "Fe4": {"Vzz_1e21_V_per_m2": -6.81, "asymmetry": 0.86}, "Fe5": {"Vzz_1e21_V_per_m2": -0.89, "asymmetry": 0.37}, "Fe6": {"Vzz_1e21_V_per_m2": -6.55, "asymmetry": 0.72}, "Fe7": {"Vzz_1e21_V_per_m2": 1.71, "asymmetry": 0.66}, "Fe8": {"Vzz_1e21_V_per_m2": 0.44, "asymmetry": 0.23}, "Fe9": {"Vzz_1e21_V_per_m2": -6.77, "asymmetry": 0.78}, "Fe10": {"Vzz_1e21_V_per_m2": -0.41, "asymmetry": 0.17}, "Al1": {"Vzz_1e21_V_per_m2": -0.81, "asymmetry": 0.74, "Vzz_axis": "along b", "isotope": "27Al", "quadrupole_coupling_size_MHz": 2.86, "highest_NQR_line_MHz": 0.788}, "Al2": {"Vzz_1e21_V_per_m2": 1.65, "asymmetry": 0.07, "Vzz_axis": "at 62° to its shortest bond (to B)", "isotope": "27Al", "quadrupole_coupling_size_MHz": 5.83, "highest_NQR_line_MHz": 1.75}, "Al3": {"Vzz_1e21_V_per_m2": -0.76, "asymmetry": 0.95, "Vzz_axis": "along b", "isotope": "27Al", "quadrupole_coupling_size_MHz": 2.69, "highest_NQR_line_MHz": 0.716}, "Al4": {"Vzz_1e21_V_per_m2": 1.97, "asymmetry": 0.01, "Vzz_axis": "at 89° to its shortest bond (to B)", "isotope": "27Al", "quadrupole_coupling_size_MHz": 6.98, "highest_NQR_line_MHz": 2.09}, "Si1": {"Vzz_1e21_V_per_m2": 1.51, "asymmetry": 0.43}, "Si2": {"Vzz_1e21_V_per_m2": 1.58, "asymmetry": 0.1}, "B1": {"Vzz_1e21_V_per_m2": -0.38, "asymmetry": 0.65, "isotope": "11B", "quadrupole_coupling_size_MHz": 0.375, "highest_NQR_line_MHz": 0.2}, "B2": {"Vzz_1e21_V_per_m2": -0.55, "asymmetry": 0.45, "isotope": "11B", "quadrupole_coupling_size_MHz": 0.542, "highest_NQR_line_MHz": 0.28}, "B3": {"Vzz_1e21_V_per_m2": -0.29, "asymmetry": 0.7, "isotope": "11B", "quadrupole_coupling_size_MHz": 0.287, "highest_NQR_line_MHz": 0.155}, "B4": {"Vzz_1e21_V_per_m2": -0.54, "asymmetry": 0.45, "isotope": "11B", "quadrupole_coupling_size_MHz": 0.533, "highest_NQR_line_MHz": 0.276}}}, "ground_state": {"method": "r²SCAN", "program": "dft", "energy_above_hull_meV_per_atom": 85, "magnetic_order": "ferrimagnetic", "kind_of_order_is_decided_in_this_method": false}, "notes_on_the_results": {"notes": ["By Löwdin's projections, Al1's p orbital along the axis of Vzz holds 0.81 electrons, and the two across it 0.74 each on average; Al2's p orbital along the axis of Vzz holds 0.75 electrons, and the two across it 0.75 each on average; Al4's p orbital along the axis of Vzz holds 0.74 electrons, and the two across it 0.76 each on average. These counts move charge from anions to cations, so they compare only between sites with like neighbours, and to about 0.03 electron. In our tests an imbalance of under 0.2 electron followed the gradient poorly.", "At Fe1, Fe2, Fe3, Fe4, Fe5, Fe6, Fe7, Fe8, Fe9, Fe10, Si1, Si2, B1, B2, B3 and B4, a coarser mesh of k-points may change the gradient by up to a quarter, or by 0.04 × 10²¹ V/m² where it is small.", "Where the asymmetry is near 1, Vzz's sign and axis say little.", "The remaining notes are on the crystal's structure and ground state.", "The crystal's relaxation began in space group P4/mbm with 20 atoms in the primitive cell, and didn't keep that symmetry.", "The magnetic order is undecided, since the lowest states are too close to rank with confidence."]}, "run_times": {"this_property": ["r²SCAN single point with electric field gradients, 2 runs (20 atoms, spin-polarised): 3.0 min (416 k-points) and 6.2 min (936 k-points) on 16 vCPUs (AMD EPYC).", "r²SCAN single point (20 atoms, 416 k-points, spin-polarised): 3.8 min on 16 vCPUs (AMD EPYC).", "Together these used 3.4 vCPU-hours."]}}